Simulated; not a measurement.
{"formula": "C6H38B2MgN18", "space_group": "R-3", "property": "relaxed structure and formation energy", "method": {"name": "r²SCAN+rVV10", "program": "dft", "known_error": "On molecular and organic crystals with hydrogen in our tests, none with a Hubbard U, it put 14 formation energies 0.1 eV per atom below their measured enthalpies, and made volumes 5% too small, on average. Its competing phases and elements may have used any of our builds. Put on one zero, their energies agreed within 0.13 meV per atom in nine of ten, but about one magnetic run in fifty ended in another state."}, "notes": ["The hull is built from a list of measured and predicted phases of these elements, in the same method. Most of those were relaxed by a learned potential and then loosely by DFT, which in a few left the potential's cell as it was.", "The formation energy leaves out zero-point energy, which matters with so much hydrogen, and in our tests those of compounds rich in N–H bonds lay 0.06 to 0.19 eV per atom below their measured enthalpies.", "The cohesive energy is relative to free atoms, and not to free molecules.", "An organic compound can lie far above the hull and still keep, since its bonds change only over high barriers.", "The groups are judged by their atoms' distances, and leave out bonds to metals.", "A label such as N1 counts that element's sites, in the structure's order.", "Our list of phases has no other structure of this formula, so none was compared.", "In a crystal of molecules, the gap in r²SCAN+rVV10 was typically 35 to 45% narrower than by G₀W₀ in our tests."], "structure": {"cell": {"a": 11.529, "c": 13.854}, "sites": [["Mg", "3a", 0, 0, 0], ["B", "6c", 0, 0, 0.3267], ["C", "18f", 0.0449, 0.4522, 0.7573], ["N", "18f", 0.0185, 0.1587, 0.0988], ["N", "18f", 0.012, 0.5697, 0.3323], ["N", "18f", 0.0416, 0.6068, 0.1678], ["H", "6c", 0, 0, 0.4147], ["H", "18f", 0.0019, 0.6148, 0.1044], ["H", "18f", 0.001, 0.8706, 0.831], ["H", "18f", 0.027, 0.916, 0.2966], ["H", "18f", 0.021, 0.222, 0.4834], ["H", "18f", 0.0484, 0.5031, 0.6199], ["H", "18f", 0.0738, 0.85, 0.6674]], "relaxed_in": "r²SCAN+rVV10", "before_relaxation": {"source": "a calculated one from the Materials Cloud three-dimensional crystals database, as copied in the data set Massive Atomic Diversity", "space_group": "R-3", "cell": {"a": 11.413, "c": 13.934}, "sites": [["Mg", "3a", 0, 0, 0], ["B", "6c", 0, 0, 0.3197], ["C", "18f", 0.0437, 0.4457, 0.7569], ["N", "18f", 0.0095, 0.1575, 0.0978], ["N", "18f", 0.0136, 0.5732, 0.332], ["N", "18f", 0.0429, 0.6127, 0.1679], ["H", "6c", 0, 0, 0.4079], ["H", "18f", 0.0012, 0.6205, 0.1042], ["H", "18f", 0.0107, 0.8738, 0.8318], ["H", "18f", 0.0246, 0.9128, 0.2895], ["H", "18f", 0.0298, 0.2274, 0.4843], ["H", "18f", 0.0494, 0.504, 0.6215], ["H", "18f", 0.0693, 0.8495, 0.6671]]}}, "values": {"formation_energy_eV_per_atom": -0.295, "energy_above_hull_meV_per_atom": 128, "cohesive_energy_eV_per_atom": 3.92, "band_gap_eV": 5.24, "gap_is_direct": false, "least_direct_gap_eV": 5.34, "density_g_per_cm3": 1.28, "volume_Å3_per_atom": 8.18, "magnetic_order": "none", "covalent_groups_of_non_metals_per_formula_unit": {"BH4": 2, "CH5N3": 6}, "dimensions_of_bonding": 0, "is_polar": false, "nearest_neighbours_Å": {"N–H": 1.02, "B–H": 1.22, "C–N": 1.31, "Mg–N": 2.21}, "neighbours": {"Mg": "6 N at 2.21 Å [MgN₆ octahedron, angles 86 to 94°]", "B": "4 H (1 at 1.22 and 3 at 1.23 Å)", "C": "3 N (1 at 1.31, 1 at 1.36 and 1 at 1.37 Å)", "N1": "1 H at 1.02 Å, 1 C at 1.31 Å and 1 Mg at 2.21 Å", "N2 and N3": "2 H at 1.02 Å (114° apart) and 1 C at 1.36 to 1.37 Å", "H1 and H4": "1 B at 1.22 to 1.23 Å", "H2, H5 and H6": "1 N at 1.02 Å, facing 1 N at 2.05 to 2.16 Å (N–H···N 149 to 163°)", "H3": "1 N at 1.02 Å, facing 1 N at 2.98 Å (N–H···N 132°, beyond van der Waals contact)", "H7": "1 N at 1.02 Å"}, "lowest_mixture_of_other_formulas": [{"formula": "NH3", "space_group": "P2_13", "share_of_atoms": 0.739, "formation_energy_eV_per_atom": -0.365, "structure_is_from": "the Materials Project"}, {"formula": "C3H6N6", "space_group": "P2_1/c", "share_of_atoms": 0.077, "formation_energy_eV_per_atom": -0.23}, {"formula": "BN", "space_group": "P6_3/mmc", "share_of_atoms": 0.061, "formation_energy_eV_per_atom": -1.409, "structure_is_from": "the Materials Project"}, {"formula": "MgCN2", "space_group": "R-3m", "share_of_atoms": 0.061, "formation_energy_eV_per_atom": -0.793, "structure_is_from": "the Materials Project"}, {"formula": "C", "share_of_atoms": 0.061}], "energy_above_that_mixture_meV_per_atom": 128}, "notes_on_the_results": {"notes": ["DFT reaches this structure both by itself and after a learned potential has taken the relaxation's first steps. No distortion of lower symmetry was looked for, except any that an order of spins or orbitals brings, so the crystal may be unstable against one.", "Through its 6 N, Mg shares corners with 6 C. Through its 3 N, C shares a corner with 1 Mg. That count leaves out B.", "The strongest bonds, judged by their lengths, form separate MgC₆N₁₈H₃₀ and BH₄ groups, and the shortest contact between those is H–H at 1.93 Å. Between atoms other than H it is N–N at 3.08 Å.", "The formation energy is relative to hcp Mg, α-rhombohedral B, graphite, N₂ molecules and H₂ molecules.", "No moments survive from a start with parallel spins.", "The band gap is indirect, from the zone-boundary point k = (0, 1, 0.5) to Γ. The least direct gap lies at Γ. Here k is in the reciprocal axes of the conventional cell."]}, "run_times": {"relaxation_and_ground_state": ["The learned potential PET-MAD, first guess at the structure, which DFT may not use (65 atoms): 22 s on 4 vCPUs (Intel Xeon).", "r²SCAN+rVV10 single point, 2 runs (65 atoms, 3×3×3 k-mesh, spin-polarised): 17 to 33 s each on 4 vCPUs.", "r²SCAN+rVV10 relaxation, 3 runs (65 atoms, 3×3×3 k-mesh): from 22 s (4 steps) to 2.0 min (12 steps) on 4 vCPUs (Intel Xeon), summing to 3.1 min.", "r²SCAN+rVV10 relaxation (65 atoms, 81 k-points, 2 steps): 11 s on 16 vCPUs (Intel Xeon 6975P-C).", "r²SCAN+rVV10 single point with band energies (65 atoms, 3×3×3 k-mesh, bands at 35 k-points): 37 s on 4 vCPUs (Intel Xeon 6975P-C).", "r²SCAN+rVV10 single point with band energies (65 atoms, 3×3×3 k-mesh, bands at 14 k-points): 9 s on 16 vCPUs (AMD EPYC).", "Together these used 25 vCPU-minutes."]}}